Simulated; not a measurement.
{"step": "CH3C(O)CHCCH2* + O* → CH3C(O)CHCCH* + OH*", "face": "Mo(321)", "about": "Part of a network of reactions for the thermal atomic layer deposition of Mo on itself. The slab was cut from the crystal at rev-vdW-DF2's lattice (a = 3.149 Å), and is 8.2 Å thick, with its lowest 45% of atoms held. It has narrow (110) terraces, between close-packed steps. In rev-vdW-DF2's tests of this slab with Cl, CO and an adatom, a finer k-mesh than the energies' moved an energy of adsorption by up to 0.02 eV (0.9%), a wider cell (where the site was the same) by 0.010 eV (0.5%), and more held layers by 0.007 eV (0.4%), where the percentages are of those energies' mean size.", "method": "Plane-wave PAW DFT in our DFT code. rev-vdW-DF2 made the structures and vibrations, from starts that learned potentials proposed, and r²SCAN+rVV10, optB88-vdW and RPBE are single points on those structures. optB88-vdW is close kin to rev-vdW-DF2, so their agreement shows little, and RPBE has no dispersion, so it binds large fragments too weakly. A star marks what is adsorbed. Each fragment is alone in its cell on a clean face, where a film that grows is crowded and rough. Energies are electronic, with no zero-point energy unless they say so. The slab is Mo66, with its lowest 30 atoms held, in a cell of 1.11 nm² by 25 Å, with a dipole correction. Its k-mesh is 2×2 shifted for structures and 3×3 for energies, which are extrapolated from a Gaussian smearing of 0.2 eV. Each energy had a search for lower electronic states. rev-vdW-DF2's also tested for a magnet, and the other methods have spin only where it found one. Wavenumbers are with the slab held still, so by the reduced mass the stretch of a bond to one of its atoms is too low, by up to about half where that atom is much the lighter. Reactants and products are each at their lowest found, and apart, from runs that aren't among those timed here. Atoms count as bonded within 1.22 times the sum of their covalent radii plus 0.1 Å, and hollows of different stacking aren't told apart.", "search": "The learned potential PET-MAD began 18 scans and 40 guesses with the bonds half made, and refined the lowest, which it also tried at 24 other places. Another learned potential climbed from 32 copies of the lowest tops. DFT tried 2 of the lowest paths, and a lower one may exist. Moves between sites and conformers are taken to be faster than the step. One calculator jumped between all these structures, which is the likely cause of any warning on its trajectory's energy.", "known_errors": ["Against 15 barriers of small molecules on Ru, Rh, Ir and NiAl, derived from measurements (three are those of functionals that match molecular beams, one of them RPBE), the mean absolute error was 0.41 eV (46% of the mean size) in rev-vdW-DF2, 0.50 (55%) in r²SCAN+rVV10, 0.35 (39%) in optB88-vdW and 0.16 (18%) in RPBE. On average rev-vdW-DF2 put the 7 from the gas 0.56 eV (77%) too low, the 5 splittings on the surface 0.29 eV (31%) too low and the 3 recombinations 0.28 eV (22%) too high. In rev-vdW-DF2, 29 differences between them of over 0.2 eV (0.87 on average) were 58% off, and 86% had the right sign. So rev-vdW-DF2 missed our pass mark (0.2 eV and 25%, with differences under 50% off and 85% right in sign). RPBE met it. Trends between faces are barely tested. No measured case had a halogen, a precursor or a large ligand, or was on Mo or a silicide.", "A random 162 steps were searched again on PET-MAD alone, about three times as hard and from another seed. In rev-vdW-DF2 its top was over 0.1 eV lower (about 14% of a typical barrier) in 24, and that much higher in 11. Only 10 of the lower ones were converged saddles that lead to the products, and those were at most 0.5 eV lower.", "As a test of the program alone, VASP made r²SCAN+rVV10 single points on the same structures for 1099 steps of smaller fragments without spin. Its barriers differed from our DFT code's by a mean 0.004 eV (0.6% of their mean size), and by at most 0.03."], "outcome": "The top is a saddle that was converged on DFT's forces, with a negative curvature along its mode. DFT relaxations from its two sides gave the structures before and after it. Those could stop at 0.05 eV/Å, so either may be a shelf and no true minimum.", "top_above_the_reactants_eV": {"rev-vdW-DF2": 1.21, "r²SCAN+rVV10": 1.21, "optB88-vdW": 1.26, "RPBE": 1.09, "range": "0.17 eV, 14% of their mean size (0.05 eV without RPBE)"}, "reaction_energy_eV": {"rev-vdW-DF2": -0.08, "r²SCAN+rVV10": -0.14, "optB88-vdW": -0.15, "RPBE": -0.6, "range": "0.52 eV, 214% of their mean size (0.07 eV without RPBE)", "signs": "agree"}, "rates": {"about": "By transition-state theory, at kT/h over the highest in free energy of the top and the two sides, with no tunnelling, diffusion or count of equivalent paths. Where two fragments meet, a constant is per site, and is to be multiplied by both coverages. The adsorbate's atoms vibrate harmonically on a rigid slab, with imaginary modes and those under 50 cm⁻¹ raised to that, which understates the entropy of what is loosely bound.", "°C": [200, 300, 400], "forward": {"rev-vdW-DF2_zero_point_change_to_the_top_eV": -0.11, "rev-vdW-DF2_prefactor_over_the_top_at_300_°C_per_s": "1.4e+13", "log10_rate_constant_per_s": {"rev-vdW-DF2": [1.3, 3.5, 5.0], "r²SCAN+rVV10": [1.3, 3.4, 4.9], "optB88-vdW": [0.9, 3.1, 4.6], "RPBE": [2.7, 4.6, 5.9], "range": [1.8, 1.5, 1.3], "range_without_RPBE": [0.4, 0.4, 0.4]}}, "backward": {"rev-vdW-DF2_zero_point_change_to_the_top_eV": -0.15, "rev-vdW-DF2_prefactor_over_the_top_at_300_°C_per_s": "3.7e+12", "log10_rate_constant_per_s": {"rev-vdW-DF2": [0.4, 2.6, 4.1], "r²SCAN+rVV10": [-0.2, 2.0, 3.6], "optB88-vdW": [-0.8, 1.5, 3.2], "RPBE": [-3.7, -0.9, 1.1], "range": [4.1, 3.5, 3.0], "range_without_RPBE": [1.2, 1.1, 0.9]}}}, "in_rev-vdW-DF2": {"apart": {"CH3C(O)CHCCH2*": "C to 3 Mo (×2); C to 1 Mo (×2); O to 2 Mo", "O*": "O to 3 Mo", "CH3C(O)CHCCH*": "C to 3 Mo (×2); O to 2 Mo", "OH*": "O to 2 Mo"}, "along_the_path": {"before": {"eV_against_the_top_on_the_structures_mesh": -0.91, "parting_C1–H3_Å": 1.12, "forming_H3–O13_Å": 2.19, "bonded": "C to 2 Mo; H to 1 Mo; C to 3 Mo; C to 1 Mo; O to 2 Mo; O to 3 Mo"}, "top": {"eV_against_the_top_on_the_structures_mesh": 0.0, "parting_C1–H3_Å": 1.49, "forming_H3–O13_Å": 1.27, "bonded": "C to 3 Mo (×2); H to 1 Mo; C to 1 Mo; O to 2 Mo; O to 3 Mo"}, "after": {"eV_against_the_top_on_the_structures_mesh": -0.73, "parting_C1–H3_Å": 3.04, "forming_H3–O13_Å": 0.97, "bonded": "C to 3 Mo (×2); C to 1 Mo; O to 2 Mo; O to 3 Mo"}}, "at_the_top": {"bonds_to_the_slab_Å": {"C1–Mo(s)": [2.21, 2.33, 2.51], "H3–Mo(s)": [1.97], "C4–Mo(s)": [2.17, 2.2, 2.23], "C5–Mo(s)": [2.42], "O12–Mo(s)": [2.13, 2.24], "O13–Mo(s)": [2.07, 2.16, 2.23]}, "own_bonds_Å": {"C1–C4": 1.46, "C4–C5": 1.46, "C5–C7": 1.39, "C7–C8": 1.49, "C7–O12": 1.36}, "bader_charge_e": -2.46, "bader_charges_e": {"C1": -0.59, "C4": -0.59, "C5": -0.11, "C7": 0.51, "C8": 0.03, "O12": -1.14, "O13": -1.12}, "work_function_eV": {"clean": 4.45, "with_it": 3.99}, "d_band_centre_of_the_bonded_atoms_when_clean_eV": -0.18, "largest_move_of_a_slab_atom_Å": 0.17, "wavenumbers_cm-1": "1461i 70 118 142 205 221 248 267 282 318 364 408 416 469 490 512 569 647 721 746 855 859 967 980 995 1131 1136 1201 1257 1349 1404 1415 1420 1463 2910 2927 2986 3035 3067", "structure_Å": "C1 0.00 0.00 1.44; H2 -0.03 0.06 2.55; H3 -1.24 0.82 1.32; C4 0.25 -1.35 0.95; C5 0.73 -2.49 1.72; H6 0.06 -3.26 2.09; C7 2.07 -2.48 2.10; C8 2.68 -3.45 3.06; H9 2.09 -4.38 3.10; H10 3.71 -3.69 2.78; H11 2.70 -3.00 4.07; O12 2.85 -1.43 1.72; O13 -1.98 1.83 1.10; Mo(s) -1.02 -0.77 -0.72; Mo(s) 1.94 -0.13 0.14; Mo(s) -0.02 1.70 0.04; Mo(s) 1.00 -2.63 -0.69; Mo(s) 3.99 -2.10 0.05; Mo(s) -3.01 1.15 -0.67; Mo(s) -2.09 3.61 0.03"}}, "run_times": ["a search for a fragment's poses with the learned potential PET-MAD (78 atoms): 668 s on 16 vCPUs (AMD EPYC).", "a search for a step's saddles with the learned potential PET-MAD (79 atoms): 1,065 s on 16 vCPUs (Intel Xeon).", "rev-vdW-DF2 search for a saddle and its ends in our DFT code, with the learned potential PET-MAD choosing the steps (79 atoms): 805 s on 16 vCPUs (AMD EPYC).", "rev-vdW-DF2 relaxation of a slab in our DFT code (66 atoms): 29 s on 16 vCPUs (AMD EPYC).", "rev-vdW-DF2 single point on a slab in our DFT code, with a search for lower electronic states, 3 runs (66 to 79 atoms): 16 to 300 s each on 16 vCPUs (AMD EPYC).", "r²SCAN+rVV10 single point on a slab in our DFT code, with a search for lower electronic states, 2 runs (66 to 79 atoms): 117 to 314 s each on 16 vCPUs (AMD EPYC, Intel Xeon).", "optB88-vdW single point on a slab in our DFT code, with a search for lower electronic states, 2 runs (66 to 79 atoms): 36 to 57 s each on 16 vCPUs (AMD EPYC).", "RPBE single point on a slab in our DFT code, with a search for lower electronic states, 2 runs (66 to 79 atoms): 34 to 63 s each on 16 vCPUs (AMD EPYC).", "searches for saddles and their ends with a learned potential, and not DFT (79 atoms): 14 s on one shared H100.", "rev-vdW-DF2 force constants of an adsorbate by finite differences in our DFT code, 3 runs (79 atoms): 462 to 823 s each on 16 vCPUs (AMD EPYC, Intel Xeon)."]}